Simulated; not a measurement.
{"material": "amorphous Sb₃₄Ge₃₂Te₃₄", "nominal_atomic_percent": {"Ge": 32.0, "Sb": 34.0, "Te": 34.0}, "how_its_cells_were_made": "A learned potential (a NEP) cooled 6 melts of about 100 atoms (starting temperature 1200 K) at 0.7 K/ps, under 0.3 GPa, and another, PET-MAD, annealed them. VASP, in r²SCAN+rVV10 without spin, then relaxed each glass's atoms and volume at 0 K. The melts were cooled under a load, which was chosen to bring six trial glasses near their measured densities. So fast a quench leaves more disorder than a real glass has, and the composition may really crystallise or unmix.", "cells": 6, "density": {"method": "The volume that VASP's r²SCAN+rVV10 gave after the learned potential's quench.", "known_error": "It was about 4% under the measured density in 32 chalcogenide glasses and films.", "g_per_cm3": 5.73}, "thermal_conductivity": {"method": "Calculated by the harmonic theory of Allen and Feldman, in r²SCAN+rVV10 without spin, by our plane-wave PAW DFT code. That relaxed each cell's atoms again at its volume, to 0.003 eV/Å, and found its force constants by perturbation theory, at 300 eV and Γ. They were interpolated to 4×4×4 wavevectors. The long-ranged forces of the Born charges are left out in every cell, where the filled and empty levels at that k-point, which may be a defect's, lie within 0.5 eV, and the levels there are smeared by 0.05 eV. A mode's diffusivity sums its couplings to the others by the heat flux, and we gave that sum's delta function a Gaussian's standard deviation of 0.31 to 0.33 meV, which is four spacings of the lower half of the modes. The modes have Bose–Einstein statistics, and the structure is frozen at every temperature. Anharmonicity, the long free paths of sound waves, any electrons' heat and a film's interfaces are left out.", "known_error": "It usually reads low, and it failed its check on changes. For about 35 chalcogenide glasses and films at room temperature, it gave a median of about 0.75 of the measured value, and 0.6 to 1.15 for eight in ten. Most bulk selenides read about 0.7, as did Ge₂Sb₂Te₅, the best-measured film, while one laboratory's films and two Te-rich glasses mostly read high. It followed the changes among bulk Ge–Ga–Se glasses, but among like tellurides it did worse than assuming none. Other temperatures are unchecked, and many such glasses soften or crystallise below 600 K.", "numerical_tests": "In tests on about ten chalcogenide cells, another k-point moved the value at 300 K by up to 4%, and the recommended 500 eV by about 1% at most. Leaving out the Born charges' forces lowered it by 2 to 6%. VASP's force constants, with our own sum, gave 7% more in one cell. Twice the atoms moved GeSe₂'s by −1 ± 3%.", "at_300_k_w_per_m_k": 0.158, "its_standard_error_over_the_cells": 0.004, "by_cell_at_300_k_w_per_m_k": {"1": 0.14, "2": 0.171, "3": 0.162, "4": 0.164, "5": 0.155, "6": 0.155}, "thermal_diffusivity_at_300_k_mm2_per_s": 0.123, "by_temperature_w_per_m_k": {"100 K": 0.148, "150 K": 0.154, "200 K": 0.156, "250 K": 0.157, "300 K": 0.158, "400 K": 0.159, "500 K": 0.159, "600 K": 0.159}}, "minimum_thermal_conductivity": {"method": "Cahill and Pohl's formula, for comparison, with the speeds of sound from Voigt's averages of VASP's r²SCAN+rVV10 elastic constants. For those a learned potential proposed how the ions follow a strain.", "known_error": "It reads high. For about 35 chalcogenides, the value at 300 K was a median 1.3 times the measured one, and 1.1 to 2.1 for eight in ten. Such cells' Young's moduli average about 14% under the measured ones, so the speeds are probably a little low.", "longitudinal_and_transverse_speeds_km_per_s": [2.62, 1.46], "at_300_k_w_per_m_k": 0.3, "at_high_temperature_w_per_m_k": 0.31}, "thermodynamics": {"method": "Our harmonic sums over the same r²SCAN+rVV10 modes of our DFT code, at constant volume.", "known_error": "They weren't checked against measurements. They leave out anharmonicity, expansion, the glass transition and the configurational entropy.", "heat_capacity_j_per_g_k": {"100 K": 0.181, "150 K": 0.205, "200 K": 0.215, "250 K": 0.221, "300 K": 0.224, "400 K": 0.227, "500 K": 0.228, "600 K": 0.229}, "vibrational_entropy_at_300_k_j_per_k_and_mole_of_atoms": 45.7, "zero_point_energy_mev_per_atom": 21.0}, "vibrations": {"method": "Our sums over the same harmonic r²SCAN+rVV10 modes and Allen–Feldman diffusivities of our DFT code, with the cells pooled. A participation ratio is 1 where all atoms share a mode's energy equally.", "known_error": "They weren't checked against measurements. In four cells of various glasses, VASP's wavenumbers agreed within about 5 cm⁻¹ (root mean square). So small a cell describes the lowest band poorly, and overstates a localised mode's participation ratio.", "columns": ["per cent of the modes", "their mean diffusivity in mm²/s", "per cent of the conductivity at 300 K", "their mean participation ratio at Γ"], "by_wavenumber_per_cm": {"0 to 20": [2.2, 0.532, 9.9, 0.31], "20 to 40": [9.7, 0.301, 24.4, 0.44], "40 to 60": [15.1, 0.218, 27.4, 0.48], "60 to 80": [15.2, 0.162, 20.4, 0.47], "80 to 100": [8.6, 0.093, 6.6, 0.33], "100 to 120": [5.4, 0.054, 2.4, 0.21], "120 to 140": [7.4, 0.045, 2.7, 0.21], "140 to 160": [10.4, 0.036, 3.0, 0.21], "160 to 180": [7.9, 0.027, 1.7, 0.15], "180 to 200": [5.4, 0.014, 0.6, 0.09], "200 to 220": [5.9, 0.01, 0.5, 0.07], "220 to 240": [3.6, 0.007, 0.2, 0.06], "240 to 260": [2.3, 0.005, 0.1, 0.05], "260 to 280": [0.8, 0.002, 0.0, 0.03], "280 to 300": [0.1, 0.0, 0.0, 0.03]}}, "run_times": ["r²SCAN+rVV10 relaxation, perturbation theory and Allen–Feldman sums in our DFT code, 6 runs (100 atoms): 931 to 1,142 s each on 16 vCPUs (AMD EPYC)."]}